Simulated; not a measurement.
{"formula": "Sr3Ca2LaTe6", "space_group": "C2/m", "property": "orbital make-up of the electronic states", "method": {"name": "r²SCAN+rVV10, with Löwdin's projections of the states", "program": "our DFT code", "known_error": "In our tests on 61 crystals, our DFT code and VASP agreed within 0.05 eV on a centre and 1 point on a share nine times in ten, but another choice of orbitals often changes a share by 10 to 60% of itself, and typically moves a centre by 0.1 eV, or by 0.3 for an early metal's d and 0.7 for a metal's p."}, "notes": ["Our DFT code projects the states on free atoms' orbitals, made orthogonal by Löwdin's method, and our own script averages over energy, so counts and shares are approximate.", "A shell's centre is the mean energy of the middle 80% of its filled states, over all its element's atoms, and its marks are the means around their 10% and 90% points. Its count includes its share of the bonds, so a formally empty shell has one too.", "Energies are from the Fermi level, and states are counted down to −12 eV, or −17 for La 5d, Te 5s and Te 5p. A shell may have gaps between its marks, so its centre is a mean and needn't be a level. Weight in a distant band can pull a mark far out, and the centre too.", "Densities of states are of both spins, and are converged to about 5%, except beside narrow peaks and in dips. Those at the Fermi level are averaged over about 0.1 eV, so beside a steep edge they take in its tail.", "The rest of the states lies in shells that aren't named, such as most elements' outer s, or in no orbital, as between the atoms. Most metals' empty p shells aren't projected on, so their neighbours' counts and shares take in part of that weight.", "The empty d shells of Sr and Ca are projected on for the shares, and not for the counts.", "The d shells of Sr, Ca and La are wide enough to take in part of the neighbours' states, so their weight in the filled states and at the Fermi level can be too high.", "The f shell of La is empty in the free atom, so its count is mixed in from other states, and its weight in the filled states and at the Fermi level depends much on the projection.", "These states are calculated without spin–orbit coupling, which would split Te 5p."], "structure": {"cell": {"a": 20.112, "b": 4.593, "c": 9.24, "beta": 103.44}, "sites": [["Sr", "2a", 0, 0, 0], ["Sr", "4i", 0.3337, 0, 0.6691], ["Ca", "4i", 0.3321, 0, 0.164], ["La", "2c", 0, 0, 0.5], ["Te", "4i", 0.1654, 0, 0.591], ["Te", "4i", 0.1692, 0, 0.0759], ["Te", "4i", 0.4967, 0, 0.2512]], "relaxed_in": "r²SCAN+rVV10", "starting_structure": "a calculated one from the Alexandria database"}, "values": {"filled_shells": {"La 5d": {"electrons_per_atom": 2.1, "centre_eV": null, "lower_mark_eV": null, "upper_mark_eV": -0.2}, "La 4f": {"electrons_per_atom": 0.2, "centre_eV": -2.98, "lower_mark_eV": -4.1, "upper_mark_eV": -0.5}, "Te 5s": {"electrons_per_atom": 1.8, "centre_eV": -12.1, "lower_mark_eV": -12.4, "upper_mark_eV": -11.9}, "Te 5p": {"electrons_per_atom": 5.2, "centre_eV": -3.69, "lower_mark_eV": -4.7, "upper_mark_eV": -2.9}}, "states_at_the_fermi_level_per_eV_per_atom": 0.23, "mean_states_per_eV_per_atom_in_ranges_from_the_fermi_level": {"−1.5 to 0 eV": 0.056, "−0.3 to 0 eV": 0.19, "0 to 0.3 eV": 0.32, "0 to 1.5 eV": 1.11}, "shares_at_the_fermi_level_percent": {"La 5d": 42, "Sr 4d": 30, "Ca 3d": 12, "Te 5p": 6, "La 4f": 4, "the rest": 5}, "states_at_the_fermi_level_per_eV_per_atom_of_its_element": {"Sr 4d": 0.28, "Ca 3d": 0.17, "La 5d": 1.16, "La 4f": 0.12, "Te 5s": 0.001, "Te 5p": 0.03}}, "ground_state": {"method": "r²SCAN+rVV10", "program": "our DFT code", "energy_above_hull_meV_per_atom": 28, "magnetic_order": "none"}, "repeats": [{"of": "the analysis of the shells", "report": ["Where the record gives no value, any figure that this repeat has for it isn't a value either.", "Our own script projected VASP's r²SCAN+rVV10 states of our DFT code's structure on free atoms' orbitals, made orthogonal by Löwdin's method, so counts and shares are approximate.", "Filled states per atom, of the shells that this analysis covers, with their centre, and in brackets their mean energies around the 10% and the 90% mark: La 5d, 2.2 electrons at −3.54 eV (−9.24 to −0.19); La 4f, 0.2 electrons at −3.01 eV (−4.15 to −0.62); Te 5s, 1.8 electrons at −12.09 eV (−12.35 to −11.90); Te 5p, 5.2 electrons at −3.69 eV (−4.72 to −2.94).", "Energies are from the Fermi level, and states are counted down to −12 eV, or −17 for La 5d, Te 5s and Te 5p. A shell may have gaps between its marks, and a little weight in a distant band can pull either one far out. The d shell of La is wide enough to take in part of its neighbours' states, so its count can be too high. The f shell of La is empty in the free atom, so what is counted in it is mixed in from other states, and depends much on the projection."]}, {"of": "the analysis of the Fermi level", "report": ["Where the record gives no value, any figure that this repeat has for it isn't a value either.", "Our own script projected VASP's r²SCAN+rVV10 states of our DFT code's structure on free atoms' orbitals, made orthogonal by Löwdin's method, so counts and shares are approximate.", "States at the Fermi level, per eV and per atom of each element: Sr 4d 0.292, Ca 3d 0.178, La 5d 1.216, La 4f 0.125, Te 5s 0.001 and Te 5p 0.031. So the states there are 30% Sr 4d, 12% Ca 3d, 42% La 5d, 4% La 4f, 6% Te 5p and 5% in other orbitals. The d shells of Sr, Ca and La are wide enough to take in part of their neighbours' states, so their shares can be too high. The f shell of La is empty in the free atom, so its share depends much on the projection.", "All the states, of both spins, per eV and atom: 0.243 at the Fermi level. Below it they average 0.187 over 0.3 eV and 0.056 over 1.5 eV, and above it 0.323 and 1.109.", "Within 1.5 eV of the Fermi level, and averaged over about 0.1 eV, that density is highest (3.59) at +1.05 eV, and stays above half of that from +0.88 to +1.18 eV. Unaveraged, it is under 0.002, as in a gap or a very light band, from about −2.25 to −0.70 eV."]}], "notes_on_the_results": {"notes": ["Part of La 5d lies far down, among the s bands, which pull its lower mark down to −9.3 eV, and can pull its centre too, which comes out at −3.56 eV, so neither is given as a value.", "Within 1.5 eV of the Fermi level the density of states, per eV and atom and averaged over about 0.1 eV, is highest (3.46) at +1.05 eV. It stays above half of that from +0.88 to +1.18 eV. Unaveraged, it is under 0.002, as in a gap or a very light band, from about −2.27 to −0.67 eV.", "The remaining notes are on the crystal's structure and ground state.", "The ground state's Fermi level lies about 0.7 eV above a gap of about 1.5 eV, with 1 electron between them for every 12 atoms."]}, "run_times": {"this_property": ["Our DFT code, r²SCAN+rVV10 single point with density of states, 2 runs (12 atoms, 256 k-points, 1,800-point k-mesh for the density of states): 2.0 to 2.1 min each on 16 vCPUs (AMD EPYC).", "Of these, the runs added for the analysis of the shells (methods run: r²SCAN+rVV10) used 33 vCPU-minutes.", "Of these, the runs added for the analysis of the Fermi level (methods run: r²SCAN+rVV10) used 34 vCPU-minutes.", "A calculation may also rest on runs that weren't added for it."]}}